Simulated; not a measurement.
{"formula": "Rb2YMg3F12", "space_group": "R-3m", "property": "relaxed structure and formation energy", "method": {"name": "r²SCAN", "program": "dft", "known_error": "On oxides and halides in our tests, it missed measured formation enthalpies by 0.07 eV per atom and volumes by 1% on average. Its competing phases and elements may have used any of our builds. Put on one zero, their energies agreed within 0.13 meV per atom in nine of ten, but about one magnetic run in fifty ended in another state."}, "notes": ["A learned potential took the relaxation's first steps, and DFT finished it. No distortion of lower symmetry was looked for, except any that an order of spins or orbitals brings, so the crystal may be unstable against one.", "The hull is built from a list of measured and predicted phases of these elements, in the same method. Most of those were relaxed by a learned potential and then loosely by DFT, which in a few left the potential's cell as it was.", "In our tests the cohesive energies of 22 transition metals missed by 0.4 eV per atom on average, and a compound carries its elements' errors in proportion.", "The states at the Fermi level are averaged over about 0.1 eV.", "A label such as F1 counts that element's sites, in the structure's order.", "The formation energy is relative to bcc Rb, hcp Y (ferromagnetic in r²SCAN, unlike the real metal; the moments lower that metal by about 40 meV per Y atom), hcp Mg and F₂ molecules.", "Our list of phases has no other structure of this formula, so none was compared.", "r²SCAN can give a metal moments that are too large, or that the real one lacks, and can choose the wrong order."], "caution": "Some of these results are doubtful; see the notes after them.", "structure": {"cell": {"a": 7.402, "c": 18.385}, "sites": [["Rb", "6c", 0, 0, 0.3823], ["Y", "3a", 0, 0, 0], ["Mg", "9d", 0.5, 0, 0.5], ["F", "18h", 0.1277, 0.8723, 0.1788], ["F", "18h", 0.1461, 0.8539, 0.9402]], "relaxed_in": "r²SCAN", "before_relaxation": {"source": "a calculated one from the Alexandria database", "space_group": "R-3m", "cell": {"a": 7.525, "c": 18.553}, "sites": [["Rb", "6c", 0, 0, 0.3808], ["Y", "3a", 0, 0, 0], ["Mg", "9d", 0.5, 0, 0.5], ["F", "18h", 0.1274, 0.8726, 0.179], ["F", "18h", 0.1457, 0.8543, 0.9407]]}}, "values": {"formation_energy_eV_per_atom": -3.512, "energy_above_hull_meV_per_atom": 98, "cohesive_energy_eV_per_atom": 4.7, "band_gap_eV": 0.0, "states_at_fermi_level_per_eV_per_atom": 0.51, "unenhanced_sommerfeld_coefficient_mJ_per_K2_per_mol_of_atoms": 1.21, "density_g_per_cm3": 3.2, "volume_Å3_per_atom": 16.15, "magnetic_order": "ferromagnetic", "kind_of_order_is_decided_in_this_method": false, "net_moment_μB_per_formula_unit": 1.0, "dimensions_of_bonding": 3, "is_polar": false, "nearest_neighbours_Å": {"Mg–F": 1.95, "Y–F": 2.17, "Rb–F": 3.12}, "neighbours": {"Rb": "9 F (3 at 3.12, 3 at 3.27 and 3 at 3.56 Å) [6 more F at 3.72 Å]", "Y": "6 F at 2.17 Å [YF₆ octahedron, angles 83 to 97°]", "Mg": "6 F (4 at 1.95 and 2 at 1.98 Å) [MgF₆ octahedron, angles 87 to 93°]", "F1": "2 Mg at 1.95 Å (143° apart) and 2 Rb at 3.27 and 3.56 Å", "F2": "1 Mg at 1.98 Å, 1 Y at 2.17 Å and 1 Rb at 3.12 Å"}, "shortest_distances_of_other_pairs_Å": {"Mg–Mg": 3.7, "Y–Mg": 3.74}, "lowest_mixture_of_other_formulas": [{"formula": "RbMgF3", "space_group": "Pm-3m", "share_of_atoms": 0.463, "formation_energy_eV_per_atom": -3.541, "structure_is_from": "the Materials Project"}, {"formula": "RbY3F10", "space_group": "P6_3mc", "share_of_atoms": 0.259, "formation_energy_eV_per_atom": -4.303}, {"formula": "MgF2", "space_group": "P4_2/mnm", "share_of_atoms": 0.222, "formation_energy_eV_per_atom": -3.835, "structure_is_from": "the Materials Project"}, {"formula": "F2", "space_group": "C2/c", "share_of_atoms": 0.056, "formation_energy_eV_per_atom": -0.048, "structure_is_from": "the Materials Project"}], "energy_above_that_mixture_meV_per_atom": 98}, "notes_on_the_results": {"notes": ["Through its 6 F, Y shares corners with 6 Mg. Through its 6 F, Mg shares corners with 2 Y and 4 Mg (Mg–F–Mg 143°). That count leaves out Rb.", "The magnetic order is undecided, since a rougher run with opposed spins, which are slight within the atomic spheres, ended near or below parallel spins and wasn't followed up.", "Its Fermi level lies about 0.1 eV below a gap of about 7.2 eV, with 1 hole between them for every 18 atoms. The crystal's carriers and moments are those of holes in its anions' p bands. A functional without exact exchange spreads such holes too far, and so can a hybrid on the same symmetric structure. A real crystal would probably trap them, on single anions or in bonds between two, and not be a magnetic metal."]}, "run_times": {"relaxation_and_ground_state": ["The learned potential PET-MAD, first guess at the structure, which DFT may not use (18 atoms): 12 s on 4 vCPUs (Intel Xeon).", "r²SCAN single point, 5 runs (18 atoms): from 14 s (3×3×3 k-mesh, spin-polarised) to 57 s (98 k-points, spin-polarised, light settings) on 4 vCPUs (Intel Xeon), summing to 2.3 min.", "r²SCAN single point, 8 runs: from 4 s (18 atoms, 7×7×7 k-mesh) to 30 s (36 atoms, 64 k-points, spin-polarised, light settings) on 16 vCPUs, summing to 96 s.", "r²SCAN relaxation, 2 runs (18 atoms, 5×5×5 k-mesh): 8 s (spin-polarised, 8 steps) and 12 s (5 steps) on 16 vCPUs.", "r²SCAN single point with band energies, 2 runs (18 atoms, 7×7×7 k-mesh, spin-polarised): 25 s (bands at 31 k-points) and 43 s (bands at 101 k-points) on 16 vCPUs (Intel Xeon).", "Together these used 59 vCPU-minutes."]}}